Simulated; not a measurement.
{"formula": "CaIn2S4", "space_group": "Cmcm", "property": "electric field gradients and quadrupole couplings", "method": {"name": "r²SCAN", "program": "dft", "known_error": "In our tests on 74 crystals, 83 quadrupole couplings of various elements lay typically 10% from the measured ones, and within 25% four times in five, though small ones can be far off."}, "notes": ["The gradients are for atoms at rest. Vzz is the tensor's principal value of largest size. A coupling is the size of eQVzz/h, for the isotope's tabulated quadrupole moment Q (Stone, IAEA, INDC(NDS)-0833, 2021). A site's number counts its element's sites in the structure's order.", "Spin–orbit coupling is left out, which can move the gradients at and beside In. In our tests it moved some heavy elements' by next to nothing, and Bi's in Bi₂Se₃ by over half.", "The remaining notes are on the crystal's structure and ground state.", "The gap in r²SCAN is typically 20 to 30% too narrow, by our tests."], "caution": "Some of these results are doubtful; see the notes after them.", "values": {"sites": {"Ca": {"Vzz_1e21_V_per_m2": 2.43, "asymmetry": 0.48, "isotope": "43Ca", "quadrupole_coupling_size_MHz": 2.4, "highest_NQR_line_MHz": 0.501}, "In": {"Vzz_1e21_V_per_m2": -12.0, "asymmetry": 0.07, "Vzz_axis": "towards a neighbouring S", "isotope": "115In", "quadrupole_coupling_size_MHz": 225, "highest_NQR_line_MHz": 37.4}, "S1": {"Vzz_1e21_V_per_m2": -9.98, "asymmetry": 0.1, "isotope": "33S", "quadrupole_coupling_size_MHz": 16.7, "highest_NQR_line_MHz": 8.38}, "S2": {"Vzz_1e21_V_per_m2": 11.1, "asymmetry": 0.87, "isotope": "33S", "quadrupole_coupling_size_MHz": 18.6, "highest_NQR_line_MHz": 10.4}, "S3": {"Vzz_1e21_V_per_m2": 3.67, "asymmetry": 0.74, "isotope": "33S", "quadrupole_coupling_size_MHz": 6.16, "highest_NQR_line_MHz": 3.35}}}, "structure": {"cell": {"a": 3.851, "b": 12.667, "c": 12.472}, "sites": [["Ca", "4c", 0, 0.1068, 0.25], ["In", "8f", 0, 0.3623, 0.069], ["S", "4a", 0, 0, 0], ["S", "4c", 0, 0.4503, 0.25], ["S", "8f", 0, 0.2773, 0.6156]], "relaxed_in": "r²SCAN", "starting_structure": "a calculated one from the Alexandria database"}, "ground_state": {"method": "r²SCAN", "program": "dft", "energy_above_hull_meV_per_atom": 27, "magnetic_order": "none"}, "notes_on_the_results": {"notes": ["Among the atoms of In, Vzz lies along 2 different directions.", "By Löwdin's projections, In's p orbital along the axis of Vzz holds 0.55 electrons, and the two across it 0.49 each on average. These counts move charge from anions to cations, so they compare only between sites with like neighbours, and to about 0.03 electron. In our tests an imbalance of under 0.2 electron followed the gradient poorly.", "Where the asymmetry is near 1, Vzz's sign and axis say little."]}, "run_times": {"this_property": ["r²SCAN single point with electric field gradients (14 atoms, 180 k-points): 14 s on 4 vCPUs (AMD EPYC).", "r²SCAN single point (14 atoms, 180 k-points): 24 s on 4 vCPUs (AMD EPYC).", "Together these used 2.5 vCPU-minutes."]}}